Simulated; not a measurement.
{"material": "amorphous SiO₂/largely crystalline HfO₂ with an oxide layer of 50% B and 50% Bi", "family": "dipole layers between amorphous silica and largely crystalline hafnia", "design": {"dopant": "Bi", "codopant": "B", "share": 50}, "added_cations_1e14_per_cm2": {"B": 3.63, "Bi": 3.63}, "method": "Learned potentials made this structure. NEP89 quenched the two films, and PET-MAD relaxed them, and then, with every mass set to 25 u, melted the middle of the stack at 5000 K, held it at 3200 K for 4.5 ps, cooled it to 1400 K in 9 ps and then to 100 K, and relaxed it. r²SCAN at 500 eV (PAW, Γ point, dipole correction) then relaxed it for up to 12 steps, towards 0.12 eV/Å. Atoms tagged 0 stayed where the potentials put them, and those tagged 2 moved as one body. The undoped stacks' and crystalline oxides' values were calculated beforehand in the DFT code, with the same PAW files. A threshold shift is the vacuum step of a blank, which is the same stack with a layer of HfO₂, less this stack's.", "check_against_measurements": "This method missed its check: for six elements, differences between mean shifts were 0.32 V off, where 0.25 was allowed and predicting no change gives 0.44. That supports a large change's direction, and not its size. The other quantities are unchecked. No measured shift was compared for B. No measured shift was compared for Bi.", "limits": "There is no silicon channel, gate metal or fixed charge, and the layer was put at the interface by hand. The potentials have no explicit long-range electrostatics. PET-MAD's energies favour large dipoles more than r²SCAN's do, so it probably exaggerates differences between layers. The slab's free faces can set its gap. The melt's height is fixed by an assumed volume for each oxide, which the added thickness mostly repeats.", "note": "This is one small glass. Its step scatters from glass to glass by 0.6 to 1.2 V, depending on the layer, so only the mean of many is a prediction. A state's shares are as the DFT code divides it among the atoms, and another division would give other shares.", "zero_of_the_shifts": "The blank only adds HfO₂ to HfO₂, which should shift nothing, yet its vacuum step lies 0.26 ± 0.05 V from that of the stack with no layer, for an unknown cause. So the zero of these shifts is unsure by about that much, and those from the blank were mostly more negative than the measured ones.", "threshold_shift_of_all_cells_V": {"mean": -0.601, "standard_error": 0.066, "cells": 128, "mean_from_the_stack_with_no_layer": -0.336}, "r2SCAN": {"vacuum_step_hafnia_less_silica_eV": -0.315, "slab_gap_eV": 3.427, "highest_filled_state_shares": {"O": 0.96, "Si": 0.0, "Hf": 0.04, "B": 0.0, "Bi": 0.0}, "lowest_empty_state_shares": {"O": 0.44, "Si": 0.01, "Hf": 0.07, "B": 0.02, "Bi": 0.47}, "threshold_shift_V": -0.951, "largest_force_left_eV_per_angstrom": 0.074, "dopants": {"B": {"effective_coordination_number": 2.73, "oxygen_bond_angstrom": 1.343, "share_of_its_oxygens_on_Si": 0.27, "share_of_its_oxygens_on_Hf": 0.64}, "Bi": {"effective_coordination_number": 3.67, "oxygen_bond_angstrom": 2.208, "share_of_its_oxygens_on_Si": 0.17, "share_of_its_oxygens_on_Hf": 0.75}}, "Si_O_Si_bridges": 45, "oxygens_on_one_Si": 6, "O_O_bonds": 0}, "structure_from_the_learned_potentials": {"cell_angstrom": [10.5, 10.5, 29.0], "elements": "O O Si O O O O O O Si Si O Si Si Si O O O Si O O O Si O O O Si Si O O Si O O O Si O Si O O Si O O O O O Si O Si O Si Si O O Si Si Si O O O O O Si O O O O Si Si O O O O Hf O O Hf Hf O O Hf O O O Hf O O O O O O O O O Hf O O O Hf Hf O O Hf O Hf O O Hf O Hf O Hf O O O Hf O Hf Hf O O O O O Hf Hf O Hf Hf Hf Hf O O O O O O Hf O O O O Hf O O O O O O O B O O Bi Bi O O Bi O B Bi B B O O", "tags": "01111011100000101111101111100001011011100010001001100011011011101101010121122121111122211211222211222111122221212111122222112112111111221122222211111111111111111111", "positions_angstrom": [[4.499, 5.243, 8.071], [1.876, 2.558, 9.822], [5.757, 4.432, 11.798], [7.032, 7.306, 12.644], [2.785, 8.736, 12.01], [5.368, 9.921, 7.901], [7.107, 4.683, 12.647], [9.643, 0.336, 10.001], [8.862, 6.042, 11.226], [0.792, 3.009, 8.721], [7.914, 2.068, 6.447], [8.447, 5.785, 8.58], [2.76, 0.124, 5.707], [0.438, 2.083, 5.936], [8.528, 6.823, 9.821], [2.792, 8.955, 5.293], [2.067, 5.848, 12.866], [9.604, 8.087, 9.773], [1.852, 5.871, 14.49], [7.093, 7.581, 10.004], [0.274, 9.387, 11.847], [0.823, 3.657, 5.552], [3.922, 8.626, 10.844], [6.089, 0.911, 9.935], [8.107, 9.406, 11.536], [8.012, 2.027, 11.273], [1.679, 2.189, 11.388], [3.788, 9.513, 8.094], [1.086, 4.467, 8.002], [6.609, 2.054, 5.442], [2.963, 7.455, 6.124], [4.099, 7.212, 10.082], [4.731, 3.863, 5.817], [5.528, 2.889, 11.465], [4.358, 5.676, 9.644], [4.02, 1.155, 5.288], [2.977, 4.789, 12.05], [1.409, 10.452, 13.929], [5.379, 8.987, 11.463], [8.201, 5.135, 7.123], [9.337, 1.757, 5.694], [6.716, 5.608, 6.554], [0.096, 2.068, 11.772], [8.079, 3.522, 7.151], [2.84, 0.066, 7.326], [6.01, 0.874, 8.316], [5.744, 5.203, 10.367], [5.057, 2.26, 5.974], [9.622, 5.495, 6.353], [9.458, 1.845, 10.612], [6.452, 1.565, 11.396], [3.342, 8.028, 7.601], [1.396, 0.926, 5.246], [5.08, 5.308, 6.542], [1.72, 9.913, 12.378], [8.028, 6.02, 12.634], [7.493, 1.018, 7.637], [2.334, 0.748, 11.687], [4.478, 4.932, 12.659], [1.676, 6.366, 6.141], [3.106, 4.958, 10.43], [6.853, 8.364, 11.421], [9.832, 2.946, 9.473], [4.261, 6.503, 5.743], [3.476, 9.646, 9.675], [1.901, 7.391, 15.068], [0.707, 5.04, 6.49], [9.555, 9.402, 10.762], [0.707, 1.94, 7.518], [2.37, 3.308, 12.31], [5.08, 1.998, 7.587], [6.124, 0.832, 12.795], [9.09, 4.536, 22.215], [5.577, 4.244, 20.076], [5.769, 5.251, 16.149], [3.838, 1.949, 23.32], [7.338, 1.95, 23.322], [4.042, 6.814, 18.019], [5.587, 5.898, 23.695], [2.283, 0.226, 18.499], [2.058, 9.434, 20.027], [7.551, 1.477, 18.016], [5.582, 9.466, 20.095], [7.279, 8.021, 19.715], [0.334, 8.673, 21.939], [9.091, 3.094, 23.744], [3.838, 8.672, 21.936], [5.654, 1.726, 19.684], [9.028, 6.913, 19.821], [3.842, 5.95, 21.736], [4.05, 4.032, 17.994], [1.99, 9.759, 16.596], [7.332, 8.671, 21.937], [9.083, 9.785, 22.222], [7.336, 5.952, 21.736], [9.084, 0.65, 23.694], [10.376, 8.799, 18.035], [8.939, 5.436, 18.302], [5.586, 9.788, 22.225], [7.342, 3.422, 21.928], [2.087, 3.092, 23.738], [0.255, 2.698, 19.653], [0.423, 5.179, 14.861], [5.569, 5.534, 18.346], [9.148, 4.192, 20.063], [0.338, 5.953, 21.735], [5.591, 4.538, 22.213], [5.587, 0.653, 23.701], [0.335, 7.195, 23.325], [9.072, 1.662, 19.951], [3.836, 7.196, 23.325], [0.783, 1.908, 15.233], [9.082, 8.34, 23.749], [5.593, 6.933, 19.976], [4.997, 0.854, 14.485], [10.208, 3.41, 17.754], [0.24, 7.914, 19.795], [0.336, 1.949, 23.319], [2.086, 5.896, 23.691], [3.84, 3.42, 21.926], [2.086, 0.65, 23.692], [0.334, 0.701, 21.735], [9.136, 9.391, 20.17], [7.395, 2.834, 19.647], [7.333, 7.196, 23.326], [7.333, 9.409, 18.238], [9.034, 0.102, 18.521], [2.086, 9.784, 22.22], [5.732, 0.245, 18.209], [3.945, 8.017, 19.638], [2.125, 6.926, 19.937], [7.27, 6.67, 18.139], [2.17, 1.957, 19.851], [0.526, 5.998, 18.642], [3.844, 0.701, 21.738], [2.086, 8.339, 23.747], [3.989, 2.846, 19.616], [7.347, 4.136, 18.152], [7.334, 0.702, 21.738], [0.338, 3.422, 21.924], [5.583, 8.343, 23.754], [2.09, 4.536, 22.213], [9.087, 5.898, 23.693], [5.589, 3.096, 23.74], [9.174, 5.776, 16.308], [2.973, 4.932, 15.197], [5.369, 3.007, 15.076], [4.108, 9.654, 14.304], [4.016, 9.433, 18.139], [5.582, 4.152, 15.567], [3.029, 1.606, 14.805], [3.805, 1.458, 17.989], [2.627, 3.309, 16.448], [9.332, 2.328, 16.102], [5.722, 0.309, 16.197], [0.428, 0.988, 18.381], [3.717, 8.412, 15.956], [9.366, 0.237, 16.401], [9.649, 5.676, 15.067], [0.142, 9.001, 15.922], [1.577, 5.729, 19.476], [1.739, 1.128, 14.643], [1.9, 4.483, 19.951], [8.936, 6.048, 13.948]]}, "structure_after_r2SCAN": {"cell_angstrom": [10.5, 10.5, 29.0], "elements": "O O Si O O O O O O Si Si O Si Si Si O O O Si O O O Si O O O Si Si O O Si O O O Si O Si O O Si O O O O O Si O Si O Si Si O O Si Si Si O O O O O Si O O O O Si Si O O O O Hf O O Hf Hf O O Hf O O O Hf O O O O O O O O O Hf O O O Hf Hf O O Hf O Hf O O Hf O Hf O Hf O O O Hf O Hf Hf O O O O O Hf Hf O Hf Hf Hf Hf O O O O O O Hf O O O O Hf O O O O O O O B O O Bi Bi O O Bi O B Bi B B O O", "tags": "01111011100000101111101111100001011011100010001001100011011011101101010121122121111122211211222211222111122221212111122222112112111111221122222211111111111111111111", "positions_angstrom": [[4.499, 5.243, 8.071], [1.893, 2.485, 9.775], [5.877, 4.361, 11.784], [7.151, 7.31, 12.653], [2.735, 8.513, 11.881], [5.368, 9.921, 7.901], [7.231, 4.676, 12.596], [9.688, 0.342, 9.928], [8.948, 6.091, 11.171], [0.792, 3.009, 8.721], [7.914, 2.068, 6.447], [8.447, 5.785, 8.58], [2.76, 0.124, 5.707], [0.438, 2.083, 5.936], [8.533, 6.838, 9.778], [2.792, 8.955, 5.293], [2.095, 5.571, 12.756], [9.554, 8.118, 9.604], [1.868, 5.422, 14.364], [7.074, 7.522, 10.008], [0.248, 9.252, 11.7], [0.823, 3.657, 5.552], [3.943, 8.502, 10.8], [6.117, 0.895, 9.923], [8.1, 9.408, 11.418], [8.085, 1.947, 11.304], [1.753, 2.045, 11.33], [3.788, 9.513, 8.094], [1.086, 4.467, 8.002], [6.609, 2.054, 5.442], [2.963, 7.455, 6.124], [4.152, 7.105, 10.042], [4.731, 3.863, 5.817], [5.65, 2.806, 11.549], [4.433, 5.577, 9.646], [4.02, 1.155, 5.288], [3.101, 4.581, 11.992], [1.437, 10.124, 13.806], [5.371, 8.878, 11.462], [8.201, 5.135, 7.123], [9.337, 1.757, 5.694], [6.716, 5.608, 6.554], [0.174, 2.019, 11.74], [8.079, 3.522, 7.151], [2.84, 0.066, 7.326], [6.01, 0.874, 8.316], [5.834, 5.088, 10.328], [5.057, 2.26, 5.974], [9.622, 5.495, 6.353], [9.513, 1.823, 10.604], [6.528, 1.464, 11.402], [3.342, 8.028, 7.601], [1.396, 0.926, 5.246], [5.08, 5.308, 6.542], [1.706, 9.709, 12.238], [8.144, 6.018, 12.589], [7.493, 1.018, 7.637], [2.314, 0.56, 11.582], [4.578, 4.863, 12.616], [1.676, 6.366, 6.141], [3.21, 4.795, 10.386], [6.872, 8.329, 11.412], [9.846, 2.964, 9.491], [4.261, 6.503, 5.743], [3.512, 9.578, 9.674], [1.924, 6.892, 15.031], [0.707, 5.04, 6.49], [9.538, 9.391, 10.633], [0.707, 1.94, 7.518], [2.592, 3.062, 12.243], [5.08, 1.998, 7.587], [6.205, 0.605, 12.714], [9.214, 3.824, 21.919], [5.703, 3.594, 19.788], [5.865, 4.798, 15.891], [3.962, 1.237, 23.024], [7.462, 1.238, 23.026], [4.146, 6.196, 17.741], [5.711, 5.186, 23.399], [2.401, -0.373, 18.254], [2.17, 8.767, 19.726], [7.667, 0.879, 17.734], [5.692, 8.811, 19.794], [7.405, 7.389, 19.427], [0.458, 7.96, 21.643], [9.215, 2.382, 23.448], [3.962, 7.959, 21.64], [5.789, 1.084, 19.453], [9.16, 6.278, 19.558], [3.966, 5.238, 21.44], [4.206, 3.396, 17.692], [2.097, 9.254, 16.341], [7.456, 7.958, 21.641], [9.206, 9.072, 21.926], [7.46, 5.24, 21.44], [9.207, -0.062, 23.398], [10.482, 8.188, 17.714], [9.056, 4.802, 18.061], [5.71, 9.076, 21.929], [7.466, 2.709, 21.632], [2.211, 2.379, 23.442], [0.366, 2.047, 19.398], [0.441, 4.694, 14.614], [5.681, 4.927, 18.083], [9.256, 3.542, 19.792], [0.462, 5.24, 21.439], [5.714, 3.826, 21.917], [5.71, -0.059, 23.405], [0.459, 6.483, 23.029], [9.175, 1.018, 19.687], [3.96, 6.484, 23.029], [0.793, 1.568, 15.058], [9.206, 7.628, 23.453], [5.704, 6.294, 19.71], [5.026, 0.446, 14.366], [10.261, 2.831, 17.511], [0.367, 7.285, 19.476], [0.46, 1.236, 23.023], [2.21, 5.184, 23.395], [3.964, 2.708, 21.63], [2.21, -0.063, 23.396], [0.458, -0.011, 21.439], [9.271, 8.744, 19.868], [7.509, 2.212, 19.373], [7.456, 6.483, 23.03], [7.457, 8.801, 17.965], [9.153, -0.512, 18.244], [2.21, 9.071, 21.924], [5.846, -0.372, 17.983], [4.05, 7.372, 19.351], [2.246, 6.264, 19.666], [7.388, 6.05, 17.888], [2.293, 1.321, 19.606], [0.652, 5.368, 18.339], [3.968, -0.011, 21.442], [2.21, 7.627, 23.452], [4.117, 2.208, 19.334], [7.455, 3.513, 17.863], [7.457, -0.011, 21.442], [0.462, 2.709, 21.628], [5.707, 7.63, 23.458], [2.214, 3.823, 21.917], [9.21, 5.186, 23.397], [5.713, 2.384, 23.444], [9.184, 5.171, 16.072], [2.988, 4.443, 15.006], [5.472, 2.545, 14.846], [4.099, 9.282, 14.083], [4.123, 8.811, 17.85], [5.662, 3.688, 15.343], [3.059, 1.23, 14.754], [3.943, 0.827, 17.772], [2.538, 2.899, 16.314], [9.262, 1.801, 15.907], [5.818, -0.248, 15.969], [0.546, 0.385, 18.121], [3.836, 7.941, 15.697], [9.455, -0.284, 16.144], [9.714, 5.271, 14.867], [0.249, 8.508, 15.617], [1.688, 5.084, 19.194], [1.763, 0.78, 14.534], [2.003, 3.824, 19.634], [9.136, 6.001, 13.839]]}, "run_times": ["melt and quench of 2 cells with the learned potential PET-MAD, 64 runs (164 atoms): 2,165 to 8,249 s each on 4 vCPUs (AMD EPYC, Intel Xeon).", "r²SCAN relaxation, 128 runs (164 atoms): 113 to 926 s each on 16 vCPUs (AMD EPYC, Intel Xeon).", "HSE06 single point, 4 runs (164 atoms): 850 to 1,168 s each on 16 vCPUs (Intel Xeon)."]}